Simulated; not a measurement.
{"material": "amorphous SiO₂/largely crystalline HfO₂ with an oxide layer of 75% Al and 25% Te", "family": "dipole layers between amorphous silica and largely crystalline hafnia", "design": {"dopant": "Al", "codopant": "Te", "share": 25}, "added_cations_1e14_per_cm2": {"Al": 5.44, "Te": 1.81}, "method": "Learned potentials made this structure. NEP89 quenched the two films, and PET-MAD relaxed them, and then, with every mass set to 25 u, melted the middle of the stack at 5000 K, held it at 3200 K for 4.5 ps, cooled it to 1400 K in 9 ps and then to 100 K, and relaxed it. r²SCAN at 500 eV (PAW, Γ point, dipole correction) then relaxed it for up to 12 steps, towards 0.12 eV/Å. Atoms tagged 0 stayed where the potentials put them, and those tagged 2 moved as one body. The undoped stacks' and crystalline oxides' values were calculated beforehand in the DFT code, with the same PAW files. A threshold shift is the vacuum step of a blank, which is the same stack with a layer of HfO₂, less this stack's.", "check_against_measurements": "This method missed its check: for six elements, differences between mean shifts were 0.32 V off, where 0.25 was allowed and predicting no change gives 0.44. That supports a large change's direction, and not its size. The other quantities are unchecked. Measured with Al alone, in other stacks: +40 mV for each 10¹⁴/cm² (Suarez-Segovia et al., IEEE Electron Device Letters), and +0.12 V for 0.56 nm of its oxide (Zheng et al., IEEE Transactions on Electron Devices, 2022). No measured shift was compared for Te.", "limits": "There is no silicon channel, gate metal or fixed charge, and the layer was put at the interface by hand. The potentials have no explicit long-range electrostatics. PET-MAD's energies favour large dipoles more than r²SCAN's do, so it probably exaggerates differences between layers. The slab's free faces can set its gap. The melt's height is fixed by an assumed volume for each oxide, which the added thickness mostly repeats.", "note": "This is one small glass. Its step scatters from glass to glass by 0.6 to 1.2 V, depending on the layer, so only the mean of many is a prediction. A state's shares are as the DFT code divides it among the atoms, and another division would give other shares.", "zero_of_the_shifts": "The blank only adds HfO₂ to HfO₂, which should shift nothing, yet its vacuum step lies 0.26 ± 0.05 V from that of the stack with no layer, for an unknown cause. So the zero of these shifts is unsure by about that much, and those from the blank were mostly more negative than the measured ones. This layer's mean shift is negative from the blank and positive from the stack with no layer, so the calculation doesn't show which way it moves a threshold.", "threshold_shift_of_all_cells_V": {"mean": -0.056, "standard_error": 0.079, "cells": 127, "mean_from_the_stack_with_no_layer": 0.21}, "r2SCAN": {"vacuum_step_hafnia_less_silica_eV": -2.853, "slab_gap_eV": 1.006, "highest_filled_state_shares": {"Si": 0.06, "O": 0.94, "Hf": 0.0, "Al": 0.0, "Te": 0.0}, "lowest_empty_state_shares": {"Si": 0.01, "O": 0.43, "Hf": 0.23, "Al": 0.01, "Te": 0.32}, "threshold_shift_V": 0.711, "largest_force_left_eV_per_angstrom": 0.112, "dopants": {"Al": {"effective_coordination_number": 3.91, "oxygen_bond_angstrom": 1.759, "share_of_its_oxygens_on_Si": 0.35, "share_of_its_oxygens_on_Hf": 0.55}, "Te": {"effective_coordination_number": 3.21, "oxygen_bond_angstrom": 1.905, "share_of_its_oxygens_on_Si": 0.43, "share_of_its_oxygens_on_Hf": 0.57}}, "Si_O_Si_bridges": 43, "oxygens_on_one_Si": 10, "O_O_bonds": 0}, "structure_from_the_learned_potentials": {"cell_angstrom": [10.5, 10.5, 29.0], "elements": "Si Si O O O Si O Si Si O O Si O O Si O O O O O O Si O O Si Si Si Si O O O Si O O O O Si O Si O O O O O Si O O O Si O O Si O Si O O Si O O O Si O Si O O O O O Si O Si O Hf O Hf O O O O O O O O O Hf Hf Hf Hf O O O O O O O Hf Hf Hf O O O O O Hf Hf O O O O Hf O Hf O O O Hf O Hf Hf O Hf O O Hf O O O O Hf Hf Hf O Hf O O O O O Hf O Hf O O O Al O O Al O Al O O Te O O O Al O O O O Te Al Al O", "tags": "110100111011100001001011010000100110001000000011011111000101111100111011111111111121212121222112112221222221222212122122121212212121112121111222111111111111111111111", "positions_angstrom": [[0.716, 3.187, 13.121], [3.592, 7.476, 11.488], [6.332, 1.3, 5.265], [4.994, 4.205, 13.009], [5.314, 8.679, 8.472], [4.929, 1.329, 6.119], [5.36, 2.596, 10.92], [7.527, 5.437, 9.763], [5.478, 7.798, 14.046], [9.841, 3.925, 6.992], [6.652, 4.918, 11.021], [9.452, 9.837, 12.728], [1.952, 5.025, 9.812], [1.359, 10.039, 5.512], [8.41, 9.022, 7.459], [3.289, 8.158, 5.692], [5.456, 6.79, 6.488], [0.143, 8.092, 10.296], [3.045, 9.826, 7.705], [9.927, 9.384, 7.03], [4.003, 6.397, 10.396], [8.284, 3.799, 7.454], [2.801, 2.525, 10.384], [3.855, 1.12, 12.401], [10.483, 0.13, 6.157], [8.026, 8.916, 15.224], [7.74, 1.018, 6.039], [6.879, 6.454, 7.183], [4.402, 2.863, 6.199], [0.426, 1.409, 7.027], [0.644, 3.407, 11.533], [3.821, 6.833, 6.471], [3.861, 0.31, 5.428], [7.864, 1.51, 14.715], [9.121, 0.897, 12.477], [8.003, 7.577, 6.854], [0.567, 2.962, 7.418], [3.082, 6.84, 7.949], [1.52, 3.488, 10.18], [7.867, 2.301, 7.026], [8.279, 9.181, 9.051], [9.19, 0.723, 5.286], [6.716, 6.516, 8.802], [3.444, 5.372, 5.845], [4.472, 10.071, 8.478], [1.948, 3.514, 6.844], [9.216, 9.54, 14.304], [4.235, 0.318, 9.947], [2.856, 9.693, 6.074], [0.872, 0.15, 17.87], [7.34, 2.942, 12.588], [3.255, 5.717, 9.097], [8.624, 6.577, 10.294], [8.467, 2.115, 13.381], [8.104, 3.951, 9.046], [0.556, 2.949, 9.036], [3.469, 4.04, 6.794], [7.76, 8.268, 18.455], [7.447, 10.14, 6.821], [0.566, 9.436, 12.472], [6.061, 3.681, 11.91], [4.758, 7.745, 12.556], [1.226, 8.358, 11.447], [2.077, 7.008, 12.28], [3.98, 4.497, 8.299], [5.157, 0.792, 7.652], [2.727, 8.77, 10.934], [6.917, 8.521, 14.089], [4.073, 1.634, 10.816], [7.414, 4.981, 6.758], [8.952, 8.187, 10.239], [8.63, 8.917, 11.672], [5.877, 3.95, 18.081], [0.176, 8.148, 18.217], [4.1, 1.198, 19.544], [6.0, 1.757, 17.098], [8.729, 7.618, 15.961], [6.968, 5.84, 17.464], [4.43, 7.57, 17.717], [2.396, 2.632, 20.056], [7.676, 3.658, 16.52], [9.303, 0.064, 19.706], [2.375, 9.56, 23.726], [9.396, 7.746, 20.22], [2.373, 2.875, 22.201], [2.355, 3.997, 18.526], [5.873, 8.124, 22.206], [7.673, 1.548, 19.596], [4.123, 6.721, 21.72], [7.58, 3.557, 19.054], [9.375, 9.556, 23.731], [7.623, 9.243, 21.914], [2.373, 1.499, 23.673], [5.928, 5.417, 19.722], [4.066, 10.169, 18.049], [4.125, 0.21, 23.298], [2.205, 9.324, 18.293], [0.288, 7.005, 16.437], [2.374, 6.75, 23.676], [0.624, 9.243, 21.911], [0.626, 6.722, 21.72], [4.94, 3.847, 15.904], [0.623, 3.993, 21.908], [5.874, 2.876, 22.201], [7.625, 0.209, 23.299], [2.371, 4.308, 23.727], [7.622, 6.723, 21.72], [2.335, 5.343, 20.035], [4.122, 1.472, 21.717], [7.624, 5.459, 23.3], [0.626, 1.471, 21.715], [9.374, 2.875, 22.2], [1.27, 5.726, 17.767], [5.875, 4.304, 23.73], [5.611, 2.6, 19.918], [4.123, 5.459, 23.302], [7.625, 1.471, 21.716], [7.648, 6.491, 19.562], [0.624, 5.459, 23.299], [9.374, 6.746, 23.674], [0.616, 1.294, 19.512], [4.124, 3.994, 21.913], [9.403, 5.428, 19.247], [9.374, 8.125, 22.205], [2.374, 7.883, 19.842], [4.127, 9.246, 21.909], [9.374, 1.495, 23.669], [9.639, 5.222, 16.548], [2.375, 8.126, 22.204], [5.862, 9.075, 18.261], [0.625, 0.21, 23.297], [3.675, 2.452, 17.882], [4.147, 6.468, 19.567], [1.331, 1.7, 13.537], [5.873, 9.553, 23.735], [5.701, 7.946, 19.968], [9.374, 4.306, 23.728], [2.352, 0.126, 19.926], [9.297, 3.653, 18.031], [4.464, 8.562, 15.04], [0.66, 6.548, 19.623], [5.875, 1.494, 23.668], [7.624, 3.994, 21.911], [5.871, 6.745, 23.676], [9.293, 9.001, 18.976], [6.154, 0.13, 19.455], [0.539, 6.849, 14.536], [4.495, 2.197, 16.326], [3.637, 1.335, 15.12], [4.677, 4.919, 14.559], [0.68, 2.913, 18.07], [9.701, 3.158, 13.702], [2.743, 0.473, 13.76], [5.771, 6.31, 14.629], [2.074, 8.144, 16.512], [3.265, 6.048, 14.929], [1.84, 6.017, 13.845], [4.076, 5.002, 18.143], [1.649, 4.319, 13.731], [8.636, 1.618, 17.708], [7.334, 9.896, 16.362], [7.881, 5.452, 15.799], [3.617, 7.447, 16.1], [7.533, 1.265, 16.374], [9.527, 2.601, 20.058]]}, "structure_after_r2SCAN": {"cell_angstrom": [10.5, 10.5, 29.0], "elements": "Si Si O O O Si O Si Si O O Si O O Si O O O O O O Si O O Si Si Si Si O O O Si O O O O Si O Si O O O O O Si O O O Si O O Si O Si O O Si O O O Si O Si O O O O O Si O Si O Hf O Hf O O O O O O O O O Hf Hf Hf Hf O O O O O O O Hf Hf Hf O O O O O Hf Hf O O O O Hf O Hf O O O Hf O Hf Hf O Hf O O Hf O O O O Hf Hf Hf O Hf O O O O O Hf O Hf O O O Al O O Al O Al O O Te O O O Al O O O O Te Al Al O", "tags": "110100111011100001001011010000100110001000000011011111000101111100111011111111111121212121222112112221222221222212122122121212212121112121111222111111111111111111111", "positions_angstrom": [[0.663, 3.223, 13.036], [3.566, 7.581, 11.322], [6.332, 1.3, 5.265], [4.962, 4.279, 12.886], [5.314, 8.679, 8.472], [4.929, 1.329, 6.119], [5.346, 2.707, 10.774], [7.552, 5.451, 9.729], [5.378, 7.952, 13.883], [9.841, 3.925, 6.992], [6.649, 5.022, 10.992], [9.425, 9.887, 12.61], [1.919, 5.072, 9.776], [1.359, 10.039, 5.512], [8.41, 9.022, 7.459], [3.289, 8.158, 5.692], [5.456, 6.79, 6.488], [0.12, 8.138, 10.191], [3.045, 9.826, 7.705], [9.927, 9.384, 7.03], [3.995, 6.392, 10.372], [8.284, 3.799, 7.454], [2.742, 2.608, 10.484], [3.97, 1.241, 12.365], [10.483, 0.13, 6.157], [7.898, 9.068, 15.043], [7.74, 1.018, 6.039], [6.879, 6.454, 7.183], [4.402, 2.863, 6.199], [0.426, 1.409, 7.027], [0.522, 3.572, 11.478], [3.821, 6.833, 6.471], [3.861, 0.31, 5.428], [7.708, 1.513, 14.49], [9.074, 0.936, 12.314], [8.003, 7.577, 6.854], [0.567, 2.962, 7.418], [3.082, 6.84, 7.949], [1.473, 3.556, 10.173], [7.867, 2.301, 7.026], [8.279, 9.181, 9.051], [9.19, 0.723, 5.286], [6.716, 6.516, 8.802], [3.444, 5.372, 5.845], [4.472, 10.071, 8.478], [1.948, 3.514, 6.844], [9.165, 9.646, 14.201], [4.166, 0.398, 9.909], [2.856, 9.693, 6.074], [0.606, 0.303, 17.586], [7.336, 3.03, 12.444], [3.246, 5.718, 9.075], [8.676, 6.559, 10.25], [8.418, 2.146, 13.221], [8.104, 3.951, 9.046], [0.556, 2.949, 9.036], [3.469, 4.04, 6.794], [7.501, 8.399, 18.202], [7.447, 10.14, 6.821], [0.539, 9.508, 12.358], [6.039, 3.759, 11.796], [4.694, 7.916, 12.402], [1.196, 8.433, 11.321], [2.036, 7.101, 12.136], [3.98, 4.497, 8.299], [5.157, 0.792, 7.652], [2.682, 8.856, 10.782], [6.808, 8.682, 13.903], [4.069, 1.726, 10.749], [7.414, 4.981, 6.758], [8.941, 8.176, 10.194], [8.613, 8.884, 11.639], [5.624, 4.101, 17.807], [-0.062, 8.304, 17.928], [3.848, 1.335, 19.266], [5.813, 1.897, 16.875], [8.538, 7.731, 15.756], [6.783, 5.945, 17.163], [4.2, 7.711, 17.464], [2.148, 2.774, 19.77], [7.496, 3.776, 16.189], [9.044, 0.195, 19.433], [2.117, 9.696, 23.431], [9.158, 7.887, 19.924], [2.115, 3.012, 21.905], [2.113, 4.15, 18.246], [5.614, 8.261, 21.911], [7.416, 1.696, 19.305], [3.865, 6.858, 21.425], [7.336, 3.7, 18.758], [9.117, 9.693, 23.436], [7.365, 9.38, 21.618], [2.114, 1.636, 23.378], [5.686, 5.571, 19.43], [3.817, 10.314, 17.784], [3.867, 0.347, 23.003], [1.946, 9.482, 18.01], [0.09, 7.149, 16.144], [2.116, 6.887, 23.381], [0.366, 9.38, 21.615], [0.368, 6.859, 21.424], [4.735, 3.966, 15.698], [0.365, 4.13, 21.613], [5.615, 3.013, 21.906], [7.366, 0.346, 23.004], [2.113, 4.445, 23.432], [7.364, 6.86, 21.425], [2.074, 5.48, 19.762], [3.864, 1.609, 21.422], [7.366, 5.596, 23.004], [0.368, 1.608, 21.42], [9.116, 3.012, 21.905], [1.067, 5.895, 17.484], [5.617, 4.441, 23.434], [5.365, 2.745, 19.646], [3.865, 5.596, 23.006], [7.367, 1.608, 21.421], [7.413, 6.618, 19.26], [0.366, 5.596, 23.003], [9.116, 6.883, 23.378], [0.352, 1.445, 19.214], [3.866, 4.13, 21.617], [9.17, 5.57, 18.964], [9.116, 8.262, 21.909], [2.122, 8.03, 19.554], [3.869, 9.383, 21.614], [9.116, 1.632, 23.374], [9.447, 5.355, 16.288], [2.117, 8.263, 21.908], [5.617, 9.23, 17.984], [0.366, 0.347, 23.001], [3.459, 2.601, 17.623], [3.902, 6.619, 19.287], [1.325, 1.726, 13.278], [5.615, 9.69, 23.44], [5.438, 8.102, 19.696], [9.116, 4.443, 23.432], [2.086, 0.271, 19.637], [9.058, 3.799, 17.741], [4.368, 8.723, 14.879], [0.419, 6.697, 19.331], [5.617, 1.63, 23.373], [7.366, 4.13, 21.615], [5.613, 6.882, 23.38], [9.038, 9.142, 18.682], [5.895, 0.273, 19.189], [0.356, 6.871, 14.265], [4.301, 2.306, 16.094], [3.438, 1.312, 15.02], [4.532, 5.06, 14.362], [0.44, 3.07, 17.8], [9.67, 3.121, 13.665], [2.726, 0.507, 13.533], [5.633, 6.454, 14.476], [1.867, 8.31, 16.21], [3.133, 6.205, 14.71], [1.707, 6.067, 13.639], [3.83, 5.154, 17.876], [1.599, 4.349, 13.676], [8.439, 1.762, 17.456], [7.169, 10.026, 16.179], [7.715, 5.566, 15.497], [3.421, 7.611, 15.848], [7.339, 1.396, 16.14], [9.268, 2.749, 19.778]]}, "run_times": ["melt and quench of 2 cells with the learned potential PET-MAD, 64 runs (165 atoms): 1,908 to 4,987 s each on 4 vCPUs (AMD EPYC, Intel Xeon).", "r²SCAN relaxation, 128 runs (165 atoms): 108 to 736 s each on 16 vCPUs (AMD EPYC, Intel Xeon).", "HSE06 single point, 4 runs (165 atoms): 373 to 729 s each on 16 vCPUs (AMD EPYC, Intel Xeon)."]}